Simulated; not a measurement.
{"formula": "NaCm3SiS7", "space_group": "P6_3", "property": "relaxed structure and formation energy", "method": {"name": "r²SCAN", "program": "dft", "known_error": "On compounds of Pa to Cm in our tests, with or without rVV10, it missed over 50 measured formation enthalpies by 0.07 to 0.08 eV per atom and 147 volumes by 2.2% on average."}, "notes": ["DFT took every step of the relaxation. No distortion of lower symmetry was looked for, except any that an order of spins or orbitals brings, so the crystal may be unstable against one.", "The values with spin–orbit coupling rest on a further run, with no atom moved and the spins started along c. All the others leave it out. With Pa to Cm we haven't tested the coupling's effect on the formation energy against measurement, and it can differ much between functionals and between programs.", "The hull is built from a list of measured and predicted phases of these elements, in the same method. Most of those were relaxed by a learned potential and then loosely by DFT, which in a few left the potential's cell as it was.", "In our tests the cohesive energies of Th to Cm missed by up to 1 eV per atom.", "The density takes Cm's mass number as 247.", "A label such as S1 counts that element's sites, in the structure's order.", "Our list of phases has no other structure of this formula, so none was compared.", "Nearly all the compounds of Cm from which the hull is built are copies of like elements' compounds, so a missing competing phase is likelier than usual.", "Curium has no stable isotope, so this crystal is radioactive.", "The gap in r²SCAN is typically 20 to 30% too narrow, by our tests.", "r²SCAN can choose the wrong magnetic order, or give one to a crystal that really has none."], "values": {"formation_energy_eV_per_atom": -1.799, "energy_above_hull_meV_per_atom": 25, "cohesive_energy_eV_per_atom": 4.95, "band_gap_eV": 2.45, "gap_is_direct": false, "least_direct_gap_eV": 2.57, "density_g_per_cm3": 6.58, "volume_Å3_per_atom": 21.39, "magnetic_order": "antiferromagnetic", "kind_of_order_is_decided_in_this_method": true, "net_moment_μB_per_formula_unit": 0.0, "formation_energy_with_spin_orbit_eV_per_atom": -1.779, "band_gap_with_spin_orbit_eV": 2.36, "dimensions_of_bonding": 3, "is_polar": true, "nearest_neighbours_Å": {"Si–S": 2.1, "Na–S": 2.71, "Cm–S": 2.84}, "neighbours": {"Na": "6 S (3 at 2.71 and 3 at 2.72 Å) [NaS₆ octahedron, angles 85 to 95°]", "Cm": "8 S at 2.84 to 3.14 Å", "Si": "4 S (1 at 2.10 and 3 at 2.14 Å) [SiS₄ tetrahedron, angles 106 to 113°]", "S1": "1 Si at 2.10 Å and 3 Cm at 3.03 Å", "S2": "2 Na at 2.71 and 2.72 Å and 4 Cm (2 at 2.88, 1 at 2.89 and 1 at 3.14 Å)", "S3": "1 Si at 2.14 Å and 3 Cm (1 at 2.84, 1 at 2.94 and 1 at 3.03 Å)"}, "shortest_distances_of_other_pairs_Å": {"Na–Na": 2.87, "Na–Cm": 3.48, "Cm–Si": 3.62}, "lowest_mixture_of_other_formulas": [{"formula": "Cm4Si3S12", "space_group": "P2_1/c", "share_of_atoms": 0.528, "formation_energy_eV_per_atom": -1.582, "structure_is_by_analogy": true}, {"formula": "NaCmS2", "space_group": "R-3m", "share_of_atoms": 0.333, "formation_energy_eV_per_atom": -2.023, "structure_is_by_analogy": true}, {"formula": "Cm2S3", "space_group": "Pnma", "share_of_atoms": 0.139, "formation_energy_eV_per_atom": -2.266, "structure_is_by_analogy": true}], "energy_above_that_mixture_meV_per_atom": 25}, "structure": {"cell": {"a": 10.154, "c": 5.75}, "sites": [["Na", "2a", 0, 0, 0], ["Cm", "6c", 0.126, 0.3609, 0.2717], ["Si", "2b", "1/3", "2/3", 0.8601], ["S", "2b", "1/3", "2/3", 0.4943], ["S", "6c", 0.0904, 0.2585, 0.7485], ["S", "6c", 0.1127, 0.5895, 0.006]], "relaxed_in": "r²SCAN", "before_relaxation": {"source": "a guess, made by putting other elements into another crystal's structure, with its cell estimated from like compounds, by learned potentials and a fit to DFT's volumes", "space_group": "P6_3", "cell": {"a": 10.169, "c": 5.734}, "sites": [["Na", "2a", 0, 0, 0], ["Cm", "6c", 0.1256, 0.3609, 0.2695], ["Si", "2b", "1/3", "2/3", 0.8577], ["S", "2b", "1/3", "2/3", 0.4899], ["S", "6c", 0.0902, 0.2598, 0.7484], ["S", "6c", 0.1129, 0.5905, 0.0055]]}}, "notes_on_the_results": {"notes": ["Through its 6 S, Na shares faces with 2 Na and 6 Cm, and corners with 6 Cm. Through its 8 S, Cm shares faces with 2 Na and 2 Cm, edges with 4 Cm and 1 Si, and corners with 2 Na, 6 Cm and 2 Si. Through its 4 S, Si shares edges with 3 Cm, and corners with 6 Cm.", "The formation energy is relative to bcc Na, antiferromagnetic distorted double hcp Cm, diamond Si and orthorhombic S₈.", "The relaxed crystal is itself among the listed phases, one built by analogy with a form of NaSm₃SiS₇.", "The band gap is indirect, from a point near k = (0, 0, 0.05) to a point near k = (0.31, 0.31, 0). The least direct gap lies at a point near k = (0.31, 0.14, 0.02). Here k is in the reciprocal axes of the conventional cell."]}, "run_times": {"relaxation_and_ground_state": ["r²SCAN single point, 4 runs (24 atoms, spin-polarised): from 39 s (16 k-points, light settings) to 3.3 min (36 k-points) on 4 vCPUs (Intel Xeon), summing to 7.1 min.", "r²SCAN single point, 13 runs (spin-polarised): from 20 s (24 atoms, 16 k-points, light settings) to 2.4 min (24 atoms, 112 k-points) on 16 vCPUs (Intel Xeon), summing to 13 min.", "r²SCAN relaxation (24 atoms, 36 k-points, spin-polarised, 7 steps): 4.5 min on 16 vCPUs (Intel Xeon).", "r²SCAN single point with band energies, 5 runs (24 atoms, spin-polarised): from 62 s (16 k-points, bands at 17 k-points) to 3.8 min (112 k-points, bands at 36 k-points) on 16 vCPUs (Intel Xeon), summing to 13 min.", "r²SCAN+SOC single point with band energies (24 atoms, 16 k-points, bands at 17 k-points): 4.5 min on 16 vCPUs (Intel Xeon).", "Together these used 9.8 vCPU-hours."]}}